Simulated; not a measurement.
{"formula": "Fe5Si3", "space_group": "I4/mcm", "property": "altermagnetism and spin splitting", "method": {"name": "r²SCAN", "program": "dft", "known_error": "Its classing of a given order agreed with a second analysis for all 137 antiferromagnets in our tests, so it is as sure as the calculated order and structure."}, "notes": ["The remaining notes are on the crystal's structure and ground state.", "r²SCAN puts the magnetic metals Cr, Fe and Co too low in energy beside many of their compounds, so one that has been made can seem unstable, most of all where that element is among its competing phases.", "r²SCAN can give a metal moments that are too large, or that the real one lacks, and can choose the wrong order."], "values": {"is_altermagnet": false, "largest_spin_moment_within_a_sphere_μB": 2.26, "best_other_order_less_best_altermagnet_meV_per_magnetic_atom": -235}, "measured": ["Measured on Fe5Si3 (Mn5Si3 type, P63/mcm): ordered moment 1.55 μB (for Fe, other of two inequivalent Fe sites).", "Measured on Fe5Si3 (D8_8 (Mn5Si3 type), P63/mcm): ordered moment 1.05 μB (for Fe, 0 K, 4d site)."], "structure": {"cell": {"a": 8.871, "c": 4.603}, "sites": [["Fe", "4b", 0, 0.5, 0.25], ["Fe", "16k", 0.0753, 0.2216, 0], ["Si", "4a", 0, 0, 0.25], ["Si", "8h", 0.1651, 0.6651, 0]], "relaxed_in": "r²SCAN", "starting_structure": "a calculated one from the Alexandria database"}, "ground_state": {"method": "r²SCAN", "program": "dft", "energy_above_hull_meV_per_atom": 9, "magnetic_order": "antiferromagnetic"}, "notes_on_the_results": {"notes": ["In the calculated order, spins are parallel out to 2.81 Å, and opposed in half of the Fe2–Fe2 pairs at 2.94 Å and in half at 3.89 Å. An element's sites are numbered as they come in the structure. The real crystal's pattern can be another.", "It isn't an altermagnet, since a translation takes one spin's atoms to the other's, which makes the two spins' bands the same at every k-point. Of the orders that were searched, the best altermagnet lies 235 meV per Fe higher. That compares the best order of each sort on the structure and k-points of the search's rougher runs, and so leaves out what each gains by relaxing."]}}